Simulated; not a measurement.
{"material": "amorphous Si₅₈La₂₅Al₁₇ oxynitride with 45% N", "family": "silicate glasses and oxynitrides", "design": {"base": "Si", "second": "La", "second_percent": 25, "third": "Al", "third_percent": 17, "fourth": null, "fourth_percent": 0, "nitrogen": 45}, "nominal_atomic_percent": {"Al": 6.91, "La": 10.16, "N": 26.72, "O": 32.65, "Si": 23.57}, "method": "One cell of this glass, which learned potentials quenched from the melt and DFT then relaxed. One cell's values scatter about the glass's. Springs kept the hot anions from pairing. So fast a quench leaves more disorder than a real glass has, and the composition may really crystallise or unmix. VASP then calculated the cells in r²SCAN+rVV10 at one k-point, without spin. A learned potential proposes how the ions follow a strain or a field, and directions in which it slides are pinned. That can leave one cell's modulus a fifth too high. The moduli are Voigt's averages, an upper bound. Neighbours are counted within 1.32 times the cation's usual distance to its three nearest anions, and their means are over the cations. The mean bond length averages each kind of bond's median. The formation energy is from the elements' crystals and molecules, with no correction. The electrons' responses are plain r²SCAN's. The spectrum is of independent electrons on a finer mesh, with the empty bands raised by HSE06's shift. Tauc's line is fitted where α is 30,000 to 200,000 per cm, and no gap is given where it ends well below the cells' lowest transitions. The index is at 633 nm, from ε∞ in a finite field, with that spectrum's dispersion.", "check_against_measurements": {"summary": "Against measurements on dense films and bulk glasses of oxides and oxynitrides, this method's mean error, and its root-mean-square error in a change, were: density 1% low and 5% (45 cases); Young's modulus 18% low and 21% (29 cases); index 1% high and 3% (34 cases); dielectric constant κ 3% low and 37% (76 cases); Tauc gap 13% low and 23% (31 cases, and 1 with no value). Over amorphous materials of all sorts, they were 1% high and 2% for 50 bond lengths, and 1% high and 13% for 53 coordination numbers. No formation energy or thermal conductivity was compared.", "properties": {"density": {"bar": "met", "least_change_taken_as_resolved": "12%"}, "Young's modulus": {"bar": "missed, with an error in a change of 21% (23% among films), against a bar of 11% and 64% for predicting no change", "least_change_taken_as_resolved": "26%"}, "refractive index": {"bar": "missed, with an error in a change of 4.1% among films, against a bar of 3.5% and 19% for predicting no change", "least_change_taken_as_resolved": "7%"}, "dielectric constant κ": {"bar": "missed, with an error in a change of 37% (45% among films), against a bar of 15% and 90% for predicting no change", "least_change_taken_as_resolved": "57%"}, "Tauc gap": {"bar": "missed, with an error in a change of 23%, against a bar of 9% and 39% for predicting no change", "least_change_taken_as_resolved": "26%"}, "mean bond length": {"bar": "missed, with an error in a change of 2.7% among films, against a bar of 2% and 22% for predicting no change", "least_change_taken_as_resolved": "4%"}, "mean coordination number": {"bar": "missed, with an error in a change of 13% (15% among films), against a bar of 10% and 69% for predicting no change", "least_change_taken_as_resolved": "17%"}}}, "atoms_in_the_cell": {"Al": 7, "La": 10, "N": 25, "O": 32, "Si": 22}, "density_g_per_cm3": 3.848, "youngs_modulus_gpa": 105.141, "mean_coordination": 4.795, "mean_bond_length_angstrom": 2.051, "formation_energy_ev_per_atom": -2.354, "bulk_modulus_gpa": 67.763, "shear_modulus_gpa": 42.348, "failures": [], "structure_from_the_learned_potential": {"cubic_cell_side_angstrom": 10.943, "positions_angstrom": {"Al": [[7.922, 4.547, 10.396], [9.484, 10.274, 9.578], [2.974, 8.13, 6.669], [10.437, 3.696, 0.914], [4.34, 5.958, 7.021], [4.834, 3.55, 2.786], [8.112, 3.144, 3.299]], "La": [[1.308, 6.447, 9.618], [8.621, 0.277, 6.833], [1.966, 8.962, 3.463], [6.08, 6.549, 4.215], [5.865, 0.749, 1.454], [4.307, 0.747, 8.332], [10.259, 0.564, 1.993], [10.857, 2.537, 8.709], [6.262, 3.167, 5.938], [2.623, 2.641, 0.599]], "N": [[10.521, 10.256, 8.1], [4.736, 9.295, 9.713], [8.836, 1.06, 9.211], [10.255, 6.204, 2.705], [6.161, 0.611, 10.117], [3.591, 6.805, 5.481], [0.042, 7.434, 7.929], [4.03, 2.04, 5.538], [7.868, 9.278, 10.075], [10.87, 4.664, 7.452], [4.836, 6.867, 10.707], [3.852, 1.986, 2.661], [2.269, 2.392, 7.677], [8.518, 6.746, 6.899], [5.944, 7.486, 8.012], [2.079, 4.296, 5.361], [3.751, 9.121, 1.437], [6.519, 10.236, 7.797], [8.546, 7.35, 4.132], [1.035, 7.474, 1.057], [3.337, 7.099, 8.24], [8.322, 2.025, 4.76], [10.62, 6.071, 5.382], [4.548, 4.737, 4.093], [4.021, 4.206, 7.344]], "O": [[1.349, 10.246, 1.615], [4.127, 2.708, 9.657], [2.019, 9.15, 10.231], [2.135, 4.28, 9.667], [6.451, 2.848, 2.787], [9.689, 9.034, 5.988], [8.694, 8.019, 1.465], [6.684, 2.097, 7.903], [8.055, 10.677, 1.554], [10.517, 9.052, 3.139], [0.349, 2.223, 0.341], [7.415, 5.241, 8.866], [10.423, 9.716, 0.04], [9.678, 4.458, 10.485], [1.484, 8.995, 6.305], [6.98, 5.353, 0.704], [4.525, 4.332, 1.195], [6.157, 5.538, 6.489], [0.983, 4.662, 1.329], [3.415, 0.45, 10.741], [10.891, 1.079, 4.094], [9.343, 2.987, 2.08], [6.304, 8.948, 1.301], [10.551, 3.649, 4.686], [8.123, 4.801, 4.067], [4.365, 9.26, 6.59], [6.926, 8.588, 5.718], [5.194, 6.734, 2.094], [7.25, 2.949, 10.48], [3.205, 10.703, 4.178], [10.289, 1.883, 6.573], [2.11, 6.167, 3.253]], "Si": [[0.899, 9.091, 0.541], [2.998, 3.174, 6.324], [7.302, 1.728, 9.438], [4.954, 8.046, 1.087], [0.055, 8.971, 7.189], [3.425, 9.792, 10.857], [7.112, 6.242, 7.695], [0.895, 6.118, 2.07], [6.441, 9.999, 9.48], [5.421, 5.618, 0.799], [9.579, 7.815, 2.791], [0.429, 4.562, 5.787], [9.453, 5.798, 4.16], [3.6, 1.27, 4.128], [8.505, 7.982, 5.702], [10.027, 2.112, 4.983], [3.054, 5.478, 4.488], [5.898, 8.934, 7.0], [4.655, 7.63, 9.192], [10.202, 6.214, 7.087], [7.861, 9.222, 0.815], [3.156, 3.524, 8.658]]}}, "structure_relaxed_by_dft": {"cubic_cell_side_angstrom": 10.969, "positions_angstrom": {"Al": [[7.92, 4.519, 10.411], [9.476, 10.308, 9.605], [2.968, 8.138, 6.706], [10.456, 3.67, 0.898], [4.296, 5.934, 7.01], [4.827, 3.605, 2.828], [8.2, 3.212, 3.37]], "La": [[1.318, 6.422, 9.668], [8.643, 0.284, 6.823], [1.996, 8.975, 3.423], [6.084, 6.575, 4.241], [6.159, 1.183, 1.299], [4.246, 0.688, 8.313], [10.299, 0.537, 2.012], [10.907, 2.495, 8.718], [6.27, 3.204, 5.909], [2.651, 2.563, 0.598]], "N": [[10.523, 10.294, 8.135], [4.737, 9.305, 9.736], [8.85, 1.081, 9.195], [10.258, 6.256, 2.736], [6.144, 0.634, 10.043], [3.55, 6.828, 5.49], [0.016, 7.436, 8.002], [4.061, 2.037, 5.527], [7.867, 9.34, 10.109], [10.878, 4.653, 7.484], [4.874, 6.856, 10.725], [3.96, 1.978, 2.645], [2.306, 2.356, 7.699], [8.524, 6.733, 6.924], [6.014, 7.548, 8.088], [2.074, 4.296, 5.391], [3.684, 9.039, 1.411], [6.528, 10.279, 7.798], [8.565, 7.397, 4.166], [0.998, 7.481, 1.041], [3.371, 7.079, 8.254], [8.407, 1.994, 4.75], [10.653, 6.089, 5.429], [4.519, 4.78, 4.131], [4.032, 4.181, 7.352]], "O": [[1.345, 10.255, 1.591], [4.145, 2.672, 9.683], [2.004, 9.131, 10.233], [2.158, 4.258, 9.689], [6.502, 3.05, 2.912], [9.69, 9.035, 6.062], [8.686, 8.096, 1.495], [6.748, 2.16, 7.855], [8.057, 10.746, 1.543], [10.532, 9.104, 3.157], [0.366, 2.201, 0.368], [7.394, 5.22, 8.89], [10.43, 9.749, 0.032], [9.671, 4.382, 10.48], [1.469, 8.998, 6.383], [7.018, 5.333, 0.707], [4.563, 4.321, 1.195], [6.123, 5.589, 6.53], [0.933, 4.683, 1.314], [3.334, 0.417, 10.705], [0.059, 1.135, 4.047], [9.334, 2.998, 2.068], [6.281, 8.984, 1.298], [10.581, 3.658, 4.699], [8.169, 4.843, 4.165], [4.368, 9.259, 6.639], [6.927, 8.593, 5.746], [5.238, 6.735, 2.097], [7.22, 2.899, 10.526], [3.256, 10.703, 4.172], [10.39, 1.848, 6.559], [2.067, 6.171, 3.259]], "Si": [[0.877, 9.099, 0.513], [3.009, 3.151, 6.329], [7.302, 1.731, 9.378], [4.961, 8.052, 1.084], [0.041, 8.979, 7.259], [3.417, 9.784, 10.878], [7.109, 6.261, 7.735], [0.853, 6.138, 2.067], [6.435, 10.024, 9.488], [5.456, 5.623, 0.797], [9.583, 7.867, 2.808], [0.42, 4.565, 5.817], [9.483, 5.862, 4.206], [3.666, 1.245, 4.105], [8.507, 7.986, 5.749], [10.117, 2.097, 4.974], [3.016, 5.503, 4.508], [5.915, 8.952, 7.039], [4.678, 7.632, 9.213], [10.22, 6.216, 7.133], [7.824, 9.275, 0.822], [3.184, 3.499, 8.679]]}}, "run_times": ["melt and quench on the learned potential PET-MAD-S 1.6 (with VASP's single points, to correct its pressure), 6 runs (96 to 103 atoms): 3,045 to 7,411 s each on 4 vCPUs (AMD EPYC, Intel Xeon).", "r²SCAN+rVV10 relaxation in VASP, 6 runs (96 to 103 atoms): 266 to 1,409 s each on 16 vCPUs (AMD EPYC, Intel Xeon).", "r²SCAN response to a field in VASP, 4 runs (101 to 103 atoms): 1,020 to 2,012 s each on 16 vCPUs (AMD EPYC, Intel Xeon).", "r²SCAN+rVV10 force constants in VASP, 4 runs (101 to 103 atoms): 706 to 1,376 s each on 16 vCPUs (AMD EPYC).", "r²SCAN+rVV10 elastic constants in VASP, 6 runs (96 to 103 atoms): 796 to 1,820 s each on 16 vCPUs (AMD EPYC, Intel Xeon).", "HSE06 levels in VASP, 4 runs (101 to 103 atoms): 206 to 252 s each on 16 vCPUs (AMD EPYC, Intel Xeon).", "r²SCAN optical spectrum in VASP, 4 runs (101 to 103 atoms): 872 to 1,047 s each on 16 vCPUs (AMD EPYC)."]}